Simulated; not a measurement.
{"formula": "CaNbGe", "space_group": "P4/nmm", "property": "electric field gradients and quadrupole couplings", "method": {"name": "r²SCAN", "program": "dft", "known_error": "In our tests on 74 crystals, 83 quadrupole couplings of various elements lay typically 10% from the measured ones, and within 25% four times in five, though small ones can be far off."}, "notes": ["The gradients are for atoms at rest. Vzz is the tensor's principal value of largest size. A coupling is the size of eQVzz/h, for the isotope's tabulated quadrupole moment Q (Stone, IAEA, INDC(NDS)-0833, 2021)."], "caution": "Some of these results are doubtful; see the notes after them.", "structure": {"origin_choice": 2, "cell": {"a": 4.068, "c": 8.001}, "sites": [["Ca", "2c", 0.25, 0.25, 0.3442], ["Nb", "2a", 0.75, 0.25, 0], ["Ge", "2c", 0.25, 0.25, 0.7655]], "relaxed_in": "r²SCAN", "starting_structure": "a calculated one from the Alexandria database"}, "values": {"sites": {"Ca": {"Vzz_1e21_V_per_m2": -1.34, "asymmetry": 0.0, "isotope": "43Ca", "quadrupole_coupling_size_MHz": 1.32, "highest_NQR_line_MHz": 0.284}, "Nb": {"Vzz_1e21_V_per_m2": 1.07, "asymmetry": 0.0, "Vzz_axis": "along c", "isotope": "93Nb", "quadrupole_coupling_size_MHz": 8.28, "highest_NQR_line_MHz": 1.38}, "Ge": {"Vzz_1e21_V_per_m2": -0.77, "asymmetry": 0.0, "isotope": "73Ge", "quadrupole_coupling_size_MHz": 3.66, "highest_NQR_line_MHz": 0.609}}}, "ground_state": {"method": "r²SCAN", "program": "dft", "energy_above_hull_meV_per_atom": 70, "magnetic_order": "none"}, "notes_on_the_results": {"notes": ["By Löwdin's projections, Nb's d orbitals hold 4.30 electrons, and dxy + dx²−y² − (dxz + dyz)/2 − dz² is +0.11, with z along the axis of Vzz. These counts move charge from anions to cations, so they compare only between sites with like neighbours, and to about 0.03 electron. A positive imbalance makes Vzz more positive, but uneven p orbitals, which aren't counted, often outweigh it.", "At Ca and Ge, a coarser mesh of k-points may change the gradient by up to a quarter, or by 0.04 × 10²¹ V/m² where it is small."]}, "run_times": {"this_property": ["r²SCAN single point with electric field gradients (6 atoms, 2,800 k-points): 9 s on 16 vCPUs (AMD EPYC).", "r²SCAN single point with electric field gradients (6 atoms, 1,440 k-points): 18 s on 4 vCPUs (AMD EPYC).", "r²SCAN single point (6 atoms, 648 k-points, spin-polarised): 34 s on 4 vCPUs (AMD EPYC).", "Together these used 5.9 vCPU-minutes."]}}